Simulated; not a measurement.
{"formula": "Hg2RhV2S6", "space_group": "C2/m", "property": "band gap", "method": {"name": "HSE06, without phonons or spin–orbit coupling", "program": "dft", "known_error": "In our tests HSE06 left no gap in two magnets that are measured to have one of about 1 eV or more."}, "notes": ["The calculation keeps the crystal's symmetry, so it could miss a gap that needs orbitals or charges to order, or atoms to pair.", "The remaining notes are on the crystal's structure and ground state.", "Without a U, r²SCAN+rVV10 can turn an insulating sulfide or selenide with moments into a metal, as r²SCAN did GaV₄S₈ in our tests, though most such metals had no gap in HSE06 either.", "r²SCAN+rVV10 can give a metal moments that are too large, or that the real one lacks, and can choose the wrong order."], "caution": "The crystal's structure or ground state is in some doubt; see the notes after the results.", "values": {"band_gap_eV": 0.0}, "structure": {"cell": {"a": 5.533, "b": 10.229, "c": 8.748, "beta": 104.98}, "sites": [["Hg", "4g", 0, 0.2466, 0], ["Rh", "2c", 0, 0, 0.5], ["V", "4h", 0, 0.3572, 0.5], ["S", "4i", 0.4097, 0, 0.6826], ["S", "8j", 0.0974, 0.1732, 0.3443]], "relaxed_in": "r²SCAN+rVV10", "starting_structure": "a calculated one from the Alexandria database"}, "ground_state": {"method": "r²SCAN+rVV10", "program": "dft", "energy_above_hull_meV_per_atom": 122, "band_gap_eV": 0.0, "band_gap_with_spin_orbit_eV": 0.0, "magnetic_order": "ferromagnetic", "kind_of_order_is_decided_in_this_method": false}, "notes_on_the_results": {"notes": ["Neither spin has a gap at the Fermi level in HSE06.", "The remaining notes are on the crystal's structure and ground state.", "The magnetic order is undecided, since the lowest states are too close to rank with confidence."]}, "run_times": {"this_property": ["HSE06 single point with band energies, 2 runs (11 atoms, 75 k-points, bands at 11 k-points, spin-polarised): 2.3 to 2.5 min each on 16 vCPUs (Intel Xeon).", "PBEsol+U single point, 6 runs (11 atoms, 12 k-points, spin-polarised): 7 to 21 s each on 4 vCPUs (Intel Xeon), summing to 91 s.", "PBEsol+U search for the lowest filling of the orbitals (11 atoms, 12 k-points, spin-polarised, light settings): 76 s on 4 vCPUs (Intel Xeon).", "Together these used 88 vCPU-minutes."]}}